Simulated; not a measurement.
{"formula": "Sc6Ru5Sn", "space_group": "Immm", "property": "Mössbauer parameters", "of": {"nucleus": "99Ru"}, "method": {"name": "r²SCAN", "program": "dft", "known_error": "In our tests its isomer shifts missed 11 measured ones by 0.06 mm/s on average, of a range of 1.9."}, "notes": ["The parameters are for atoms at rest. Velocities are for the γ ray of 89.4 keV. The coupling is eQVzz, for the excited level's tabulated quadrupole moment Q of +231 mb (Stone, IAEA, INDC(NDS)-0833, 2021). A site's number counts its element's sites in the structure's order.", "The isomer shift is against Ru metal, from the density at the nucleus by a straight line that is fitted to the measured shifts of 11 sites. Four of those are complex ions, which we calculated in salts of our own choice. We haven't compared this nucleus's calculated couplings with measured ones.", "Spin–orbit coupling is left out, which can move the gradients at and beside Sn. In our tests it moved some heavy elements' by next to nothing, and Bi's in Bi₂Se₃ by over half."], "values": {"sites": {"Ru1": {"isomer_shift_mm_per_s": -0.09, "quadrupole_coupling_mm_per_s": 0.65, "Vzz_1e21_V_per_m2": 8.39, "asymmetry": 0.65, "Vzz_axis": "along b"}, "Ru2": {"isomer_shift_mm_per_s": -0.14, "quadrupole_coupling_mm_per_s": 0.06, "Vzz_1e21_V_per_m2": 0.73, "asymmetry": 0.34, "Vzz_axis": "along c"}, "Ru3": {"isomer_shift_mm_per_s": -0.16, "quadrupole_coupling_mm_per_s": -0.28, "Vzz_1e21_V_per_m2": -3.65, "asymmetry": 0.28, "Vzz_axis": "along b"}}, "mean_isomer_shift_mm_per_s": -0.14}, "structure": {"cell": {"a": 4.564, "b": 6.613, "c": 13.639}, "sites": [["Sc", "4g", 0, 0.2254, 0], ["Sc", "8l", 0, 0.2623, 0.3256], ["Ru", "2b", 0, 0.5, 0.5], ["Ru", "4i", 0, 0, 0.1682], ["Ru", "4j", 0.5, 0, 0.3391], ["Sn", "2c", 0.5, 0.5, 0]], "relaxed_in": "r²SCAN", "starting_structure": "a calculated one from the Alexandria database"}, "ground_state": {"method": "r²SCAN", "program": "dft", "energy_above_hull_meV_per_atom": 0, "magnetic_order": "none"}, "notes_on_the_results": {"notes": ["At Ru2, a coarser mesh of k-points changes the quadrupole coupling by 0.01 mm/s.", "By Löwdin's projections, Ru1's d orbitals hold 7.57 electrons, and dxy + dx²−y² − (dxz + dyz)/2 − dz² is +0.05, with z along the axis of Vzz; Ru2's d orbitals hold 7.58 electrons, and dxy + dx²−y² − (dxz + dyz)/2 − dz² is +0.03, with z along the axis of Vzz; Ru3's d orbitals hold 7.60 electrons, and dxy + dx²−y² − (dxz + dyz)/2 − dz² is −0.02, with z along the axis of Vzz. These counts move charge from anions to cations, so they compare only between sites with like neighbours, and to about 0.03 electron. A positive imbalance makes Vzz more positive, but uneven p orbitals, which aren't counted, often outweigh it."]}, "run_times": {"this_property": ["r²SCAN single point with electric field gradients (12 atoms, 960 k-points): 19 s on 16 vCPUs (AMD EPYC).", "r²SCAN single point with electric field gradients (12 atoms, 432 k-points): 31 s on 4 vCPUs (AMD EPYC).", "r²SCAN single point (12 atoms, 432 k-points): 43 s on 4 vCPUs (AMD EPYC).", "Together these used 10 vCPU-minutes."]}}